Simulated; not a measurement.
{"formula": "Bi2S3", "space_group": "C2/m", "property": "lattice thermal conductivity", "of": {"temperature_K": 300}, "method": {"name": "harmonic phonons by finite displacements in r²SCAN+rVV10", "program": "Our DFT code for the forces and phonopy 4.13 for the interpolation, with our own scripts for the force constants and sums", "known_error": "In our tests of r²SCAN, 11 of 136 crystals with a measured structure had an imaginary mode, and in 7 crystals whose lowest mode was at 20i to 73i cm⁻¹, VASP's lay within 9 cm⁻¹ of it."}, "notes": ["Wavevectors q are in the reciprocal axes of the conventional cell.", "The vibrations are calculated without spin–orbit coupling, which can shift them with such heavy atoms.", "The remaining notes are on the crystal's structure and ground state.", "Without spin–orbit coupling, the gap in r²SCAN+rVV10 of a compound of Pb, Bi or Po can be far wider than the real one, as it is in PbTe and Bi₂Te₃.", "With spin–orbit coupling a gap in r²SCAN+rVV10 is usually too narrow, so it needn't be nearer the real one than the gap without."], "caution": "The crystal's structure or ground state is in some doubt; see the notes after the results.", "structure": {"cell": {"a": 14.518, "b": 3.976, "c": 9.397, "beta": 95.62}, "sites": [["Bi", "4i", 0.1207, 0, 0.4892], ["Bi", "4i", 0.3171, 0, 0.8707], ["S", "4i", 0.135, 0, 0.9416], ["S", "4i", 0.2623, 0, 0.3412], ["S", "4i", 0.4606, 0, 0.6766]], "relaxed_in": "r²SCAN+rVV10", "starting_structure": "a guess, made by putting other elements into a known structure and scaling its cell"}, "values": {"conductivity_W_per_m_K": null}, "ground_state": {"method": "r²SCAN+rVV10", "program": "our DFT code", "energy_above_hull_meV_per_atom": 60, "magnetic_order": "none"}, "notes_on_the_results": {"notes": ["No conductivity was calculated, since the Boltzmann equation needs every phonon to be real.", "There are imaginary modes at 2 of the 6 wavevectors that were calculated. The lowest calculated mode is 11i cm⁻¹ at the zone-boundary point q = (1, 0, 0). It has 87% of its kinetic energy on Bi and 13% on S, and moves the atoms mostly along b. Bi moves furthest. So the crystal would probably distort at 0 K, unless zero-point motion prevents it. Heat can make such a structure stable, which harmonic phonons can't show. The interpolation between the waves goes down to 21i cm⁻¹, which may be its own error.", "The remaining notes are on the crystal's structure and ground state.", "The crystal's relaxation moved far from the starting structure.", "The crystal lies 60 meV per atom above another structure of this formula, a measured one (COD 9003474) in space group Pnma."]}, "run_times": {"this_property": ["Our DFT code, r²SCAN+rVV10 single point (10 atoms, 96 k-points): 16 s on 4 vCPUs (AMD EPYC).", "Our DFT code, r²SCAN+rVV10 single point, 82 runs: from 5 s (10 atoms, 96 k-points) to 25 s (20 atoms, 48 k-points) on 16 vCPUs (AMD EPYC), summing to 20 min.", "Our DFT code, r²SCAN DFPT permittivity and Born charges with their ground state (10 atoms, 60 k-points, 225-point k-mesh for the density and further k-points of its own for the field's response): 66 s on 16 vCPUs (AMD EPYC).", "phonopy, phonon spectrum and thermal properties from given force constants (10 atoms): 4 s on 4 vCPUs (AMD EPYC).", "phonopy, phonon density of states from given force constants (10 atoms): 2 s on 4 vCPUs (AMD EPYC).", "Together these used 5.7 vCPU-hours."]}}